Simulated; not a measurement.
{"formula": "Ti5CoRh4", "space_group": "P4/mmm", "property": "magnetic ground state among collinear orders", "method": {"name": "r²SCAN", "program": "dft", "known_error": "On metals of V to Ni other than oxides and halides in our tests, it told rightly whether a magnet has a net moment or is an antiferromagnet in 82 of 96, made strong magnets' net moments 14% too large on average, and gave moments to 13 of 22 that have no magnetic order. Its competing phases and elements may have used any of our builds. Put on one zero, their energies agreed within 0.13 meV per atom in nine of ten, but about one magnetic run in fifty ended in another state."}, "notes": ["The moments are spins alone, and a site's is that within a sphere whose radius is about 0.4 of its atom's shortest bond.", "A label such as Ti1 counts that element's sites, in the structure's order.", "The polarisation is averaged over about 0.1 eV.", "Moments that are too large can reverse the polarisation's sign, as they do in iron.", "r²SCAN puts the magnetic metals Cr, Fe and Co too low in energy beside many of their compounds, so one that has been made can seem unstable, most of all where that element is among its competing phases.", "In our tests r²SCAN made most magnetic metals' net moments too large, a few by over half. A weak moment can be several times too large, and even a large one may not be real."], "caution": "Some of these results are doubtful; see the notes after them.", "structure": {"cell": {"a": 2.977, "c": 16.351}, "sites": [["Ti", "1a", 0, 0, 0], ["Ti", "2g", 0, 0, 0.2063], ["Ti", "2g", 0, 0, 0.4086], ["Co", "1d", 0.5, 0.5, 0.5], ["Rh", "2h", 0.5, 0.5, 0.1104], ["Rh", "2h", 0.5, 0.5, 0.308]], "relaxed_in": "r²SCAN", "starting_structure": "a calculated one from the Alexandria database"}, "values": {"magnetic_order": "ferromagnetic", "kind_of_order_is_decided_in_this_method": false, "net_moment_μB_per_formula_unit": 1.96, "magnetisation_T": 0.16, "site_moments_μB": {"Ti1": 0.55, "Ti3": -0.05, "Co": 1.5}, "spin_polarisation_at_fermi_level_percent": 23, "list_of_orders": [{"order": "parallel spins", "energy_meV_per_magnetic_atom": -6.2}, {"order": "spins opposed in none of the Ti1–Ti1 pairs at 2.98 Å, none of the Co–Co pairs at 2.98 Å and half of the Co–Ti1 pairs at 8.43 Å", "energy_meV_per_magnetic_atom": -5.8}, {"order": "spins opposed in none of the Ti1–Ti1 pairs at 2.98 Å, none of the Co–Co pairs at 2.98 Å and 1/4 of the Co–Ti1 pairs at 8.43 Å", "energy_meV_per_magnetic_atom": -4.8}, {"order": "parallel spins (0.4 μB on Ti)", "energy_meV_per_magnetic_atom": 0}]}, "ground_state": {"method": "r²SCAN", "program": "dft", "energy_above_hull_meV_per_atom": 16}, "notes_on_the_results": {"notes": ["By their coarse meshes of k-points, the list's energies can be several meV off.", "The magnetic order is undecided, since the lowest states are too close to rank with confidence. One of them has a net moment of 0.4 μB per formula unit, and the values are for another.", "This is the lowest state found from 11 collinear starts. The list's distances and energies, per Co, are from rougher runs with fewer k-points, on the structure relaxed from parallel spins. With the two compared states relaxed and with the full k-points, the best other state lies 1.8 meV per Co higher. The list leaves out further states, from +13.0 up."]}}